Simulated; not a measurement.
{"formula": "NaSmS2", "space_group": "R-3m", "property": "dielectric response", "method": {"name": "r²SCAN perturbation theory, at 0 K", "program": "our DFT code", "known_error": "In our tests against measurements, in r²SCAN, electronic permittivities of main-group and closed-shell compounds were typically 4% too high (65 crystals), and static ones under 20 were 4% off (85, mostly measured at room temperature), but no tested crystal had 4f in the core without being an oxide."}, "notes": ["The indices and the reflectance, at normal incidence, hold well below the gap and above the vibrations, and the polarisability is by Clausius and Mossotti's relation. A single permittivity is a mean over directions, and the single index and the reflectance follow from the mean electronic permittivity. The principal indices are listed lowest first, and the birefringence is their spread.", "Tensors have x along a and y in the plane of a and b, and a Born tensor is that of the atom at its site's listed position, with a row for each direction of the field.", "The listed frequencies are harmonic, at Γ and transverse, with each degenerate set given once. Stability away from Γ wasn't calculated.", "The remaining notes are on the crystal's structure and ground state.", "Sm is calculated as trivalent, with its 4f electrons held in the core, so their moment and levels are left out. Its PAW file is pslibrary's, regenerated with an added f projector that was set by agreement with VASP.", "Sm's empty 4f level may really lie below the conduction band, and narrow the gap.", "The gap in r²SCAN is usually too narrow, unless a real 4f level lies inside it."], "caution": "Some of these results are doubtful; see the notes after them.", "structure": {"cell": {"a": 4.063, "c": 19.901}, "sites": [["Na", "3a", 0, 0, 0], ["Sm", "3b", 0, 0, 0.5], ["S", "6c", 0, 0, 0.2443]], "relaxed_in": "r²SCAN", "starting_structure": "a calculated one from the Materials Project"}, "values": {"static_permittivity": 13.7, "electronic_permittivity": 4.9, "ionic_permittivity": 8.76, "refractive_index": 2.21, "principal_refractive_indices": [2.021, 2.303, 2.303], "birefringence": 0.282, "reflectance_below_the_gap": 0.143, "electronic_polarisability_Å3_per_formula_unit": 12.8, "static_permittivity_tensor": [[15.9, 0, 0], [0, 15.9, 0], [0, 0, 9.11]], "electronic_permittivity_tensor": [[5.3, 0, 0], [0, 5.3, 0], [0, 0, 4.08]], "born_charges_e": [{"site": "Na", "mean": 1.25, "tensor": [[1.08, 0, 0], [0, 1.08, 0], [0, 0, 1.59]]}, {"site": "Sm", "mean": 3.64, "tensor": [[4.39, 0, 0], [0, 4.39, 0], [0, 0, 2.14]]}, {"site": "S", "mean": -2.44, "tensor": [[-2.73, 0, 0], [0, -2.73, 0], [0, 0, -1.86]]}], "infrared_active_frequencies_cm-1": [117, 175, 179, 235], "permittivity_that_each_adds": [0.21, 1.25, 6.87, 0.42], "other_optical_frequencies_cm-1": [215, 270], "highest_polar_longitudinal_frequency_cm-1": 308}, "ground_state": {"method": "r²SCAN", "program": "our DFT code", "energy_above_hull_meV_per_atom": 0, "magnetic_order_without_4f_moments": "none"}, "notes_on_the_results": {"notes": ["The k-mesh may be coarse for the vibrations. It wasn't refined further, since a small error in their forces would change the static permittivity by under 4%.", "Of the 8.76 that the ions add to the mean permittivity, 6.87 comes from the vibration at 179 cm⁻¹ (kinetic energy 70% S, 16% Sm and 15% Na) and 1.25 from that at 175 cm⁻¹ (83% Na and 16% S). The lowest vibration that adds 0.1 or more is at 117 cm⁻¹ (76% Na and 21% Sm), and adds 0.21. The polar vibrations' mean frequency, weighted by what each adds and taken over inverse squares, is 177 cm⁻¹.", "The lowest optical vibration's kinetic energy is 76% Na and 21% Sm, and the highest one's 100% S.", "The structure's symmetry forbids piezoelectricity.", "The remaining notes are on the crystal's structure and ground state.", "Learned potentials relaxed some other structures of this formula and put them higher, and DFT didn't calculate them, so one may still be lower."]}, "run_times": {"this_property": ["Our DFT code, r²SCAN DFPT Γ-point phonons, permittivity and Born charges with their ground state (4 atoms, 108 k-points, 256-point k-mesh for the field's response in a reduced basis, 400-point k-mesh for the sum of the electric susceptibility): 97 s on 4 vCPUs (AMD EPYC)."]}}